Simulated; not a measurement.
{"subject": "SiGe with Ga on 1.56% of the Ge sites (3.7×10²⁰ cm⁻³)", "series": ["Dopants on 1.56% of the Ge sites of SiGe (3.7×10²⁰ cm⁻³)", "Ga on Ge in SiGe"], "host": {"name": "SiGe", "space_group": "F-43m", "conventional_vectors_ang": {"a": [5.547, 0.0, 0.0], "b": [0.0, 5.547, 0.0], "c": [0.0, 0.0, 5.547]}, "about": "Its lattice was relaxed beforehand in our DFT code, with r²SCAN. It's an ordered model of an alloy whose real crystals are usually disordered.", "conduction_edge_at": "0.83 of the way from Γ to X", "valence_edge_at": "Γ"}, "cell": {"about": "One neutral dopant in a periodic cell with the undoped lattice, so the dopants form an ordered array, all of them substitutional, with no pairs, clusters or compensating defects. It doesn't show whether so much can be dissolved, or how much of it would be active in a real sample. In particular, one neutral dopant can't form a negative DX centre by taking another's electron.", "formula": "Ge63Si64Ga", "nearest_dopants_apart_ang": 15.7, "vectors_ang": [[0.0, 11.094, 11.094], [11.094, 0.0, 11.094], [11.094, 11.094, 0.0]]}, "structure": {"method": "r²SCAN in VASP 6.6.1 (our patched build), on a k-mesh of 3×3×3, through Γ, with our own optimiser. PBEsol first relaxed 6 starts with no symmetry in a cell of 64 atoms: the dopant on its site, with its neighbours moved out or in, with a bond broken in either of two ways, and shaken. r²SCAN then relaxed the lowest few there, each with the symmetry that it nearly had, and the best once more with no symmetry and a bond stretched. The lowest, and up to three others that might be lower at this concentration, were then relaxed in this cell. A form with less symmetry is taken only if it's lower by about 0.03 eV. In r²SCAN, a dopant whose valence differs from the replaced atom's began with a moment, and unless one is given lost it, or was lower without it. A hybrid's own relaxation, which wasn't run, might trap a carrier that this leaves free.", "site": "Ge site, beside 4 Si", "point_group": "-43m", "keeps_the_site's_symmetry": true, "dopant's_move_ang": 0.0, "bonds_ang": ["Si 2.381", "Si 2.381", "Si 2.381", "Si 2.381"], "the_replaced_atom's_bonds_ang": ["Si 2.402", "Si 2.402", "Si 2.402", "Si 2.402"], "atoms_near_the_dopant_ang": ["Ga 0.000 0.000 0.000", "Si 1.375 -1.375 -1.375", "Si -1.375 1.375 -1.375", "Si -1.375 -1.375 1.375", "Si 1.375 1.375 1.375", "Ge 2.770 2.770 0.016", "Ge -2.770 -2.770 0.016", "Ge 2.770 0.016 2.770", "Ge -0.016 -2.770 2.770", "Ge -2.770 0.016 -2.770", "Ge -0.016 2.770 -2.770", "Ge 0.016 2.770 2.770", "Ge -2.770 -0.016 2.770", "Ge -2.770 2.770 -0.016", "Ge 0.016 -2.770 -2.770", "Ge 2.770 -0.016 -2.770", "Ge 2.770 -2.770 -0.016"]}, "lattice_strain": {"method": "r²SCAN in VASP 6.6.1 (our patched build): the doped cell's stress, less the undoped cell's and corrected for the plane waves' cutoff and the forces left on its atoms, over the host's stiffness. This is the strain that would free the cell, to first order, averaged over the dopant's orientations. It includes the free carriers' own effect. The bands below are at the undoped lattice, and the gap's further change is the undoped host's under this strain, in r²SCAN.", "known_error": "Against measured lattices, for 17 dopants in Si, Ge, diamond, GaAs, GaSb and two oxides, the median error in the strain over the dopants' density was 0.25 Å³, or 9%, with every sign right, which passed our check. In those oxides, Nb's in SrTiO₃ was 1% too large, and Sn's in In₂O₃ 37% too small. It has no layered host.", "mean_linear_strain_percent": 0.007, "linear_strain_over_the_dopants'_density_ang3": 0.19, "gap's_further_change_eV": 0.0}, "bands": {"method": "Each method is a self-consistent run in VASP 6.6.1 (our patched build) on the structure above, with a Gaussian smearing of 0.08 eV and no spin–orbit coupling. Our own script unfolds its orbitals by projecting them on the host's Bloch states. A doped cell's band edge is where most of the weight of the host's edge state has gone, so the dopant's own states may lie in the gap beyond it. Where the dopant splits degenerate states, an edge or valley is the mean of those that fold onto one k-point of the cell. Changes are from the same cell with no dopant, and an edge's own shift is against the mean potential at the cores of the host's atoms beyond the dopant's neighbours. A share on an atom is that of the weight within all the atoms' spheres. Carriers count as free where over half of their orbital (or 35%, if that gives a whole number of them) lies on the host's few states nearest the edge, or nearly all on its nearest dozen, and the edge itself holds some. Two filled orbitals that share one such state evenly count as one. The plane waves reach 430 eV, with the PAW files Ga_d_GW, Ge_GW and Si_GW. The undoped host's Fermi surface for that many carriers comes from fine k-meshes of its primitive cell, in the same method, at 0 K, and gives the rigid bands' values. The unfolded band's shift and slope at 4 pairs of k-points then give the values with the dopant, and those with the same carriers in a uniform background in its place. Those points lie away from the array's Bragg planes, on HSE06's surface for the nearest of 0.5, 1, 2 or 3 carriers in the cell. An ordered array also slows an orbital just by mixing in the host's states that it folds nearby, as a random alloy wouldn't. So the slope is divided by that which the same mixture of up to 14 of the nearest would have in the rigid bands. The Fermi level and the edges keep the array's repulsion between those states, except among nearly level ones, whose mean is taken. The optical mass is ne²/ε₀ωp², with ωp unscreened, so a measured plasma edge lies lower by about √ε∞. It has no enhancement by phonons. None of these functionals has the carriers' dynamical screening, which narrows a real doped crystal's gap, and only the hybrid has part of their exchange. The array folds host states near the valence edge onto each other, and the dopant's self-consistent potential mixes them. The scattering potential is the root-mean-square matrix element between those that first become nearly level, about 0.26 eV from the edge and 0.49 Å⁻¹ apart, times the cell's volume. Where a second band is nearly level at the same wavevector, the mean includes the element with it too, which may be zero by symmetry. In the Born approximation the rate of scattering between them goes as its square. It isn't a mobility, and says nothing of scattering between other states. It's left out where the dopant mixes them strongly with further levels.", "known_error": "The masses missed our check against measured plasma energies: for 10 pairs of host and dopant, HSE06's median error was 32%, and the meta-GGAs' 19 to 34%. In HSE06, Mo in In₂O₃ got no mass, and counts as a miss. P in Ge was within 1%, Sn in In₂O₃ about 10% too light, C in GaAs 45% too heavy, and Nb in SrTiO₃ 65% too light. Two labs' masses for Al in ZnO themselves differ by a factor of 1.8. The rise of the absorption edge, or of the Fermi level over the valence edge, missed our check: for 10 donors in oxides and GaN, HSE06's was always above the measured one, by a median of 0.24 eV, or 82%, and the meta-GGAs' by 0.23 to 0.29 eV. It had the right order in 39 of the 41 pairs of one lab's samples that differ by over 0.05 eV. The gap's narrowing by carriers missed our check: for Si in β-Ga₂O₃ and Zn in GaAs, HSE06 gave only about 12% of that inferred from measurements, and the meta-GGAs about 5%. In our tests on F in ZnO and Al in Si, a cutoff of 620 eV with finer grids moved the meta-GGAs' change of gap, Fermi level and mass by at most 1%. For Al in 54 atoms of Si, a finer k-mesh moved HSE06's by 3%, 1% and under 1%. The array's shape matters. For 147 dopants in two shapes of cell, scaled to one concentration, r²SCAN's change of gap differed by a median of 0.012 eV (28% of it), and for one in ten by over 0.04 eV, or more than its own size. Between two shapes of cell, for 120 donors and acceptors in r²SCAN, the dopant's effect on the Fermi level differed by a median of 0.006 eV (2% of its depth), and for one in ten by over 0.04 eV (9%). Its effect on the mass differed by under 4% of the mass for nine in ten.", "r²SCAN, a meta-GGA": {"k_mesh": "5×5×5, through Γ", "spin": "It was run without spin.", "outcome": "Each dopant gives 1 free hole to the host's valence band, or 3.7×10²⁰ cm⁻³.", "undoped_gap_eV": 0.774, "gap_change_eV": -0.035, "conduction_edge": {"shift_eV": 0.028, "weight_kept_percent": 99, "on_the_dopant_percent": 0.4}, "valence_edge": {"shift_eV": 0.063, "weight_kept_percent": 97, "on_the_dopant_percent": 2.4}, "next_valleys": [{"band": "conduction", "at": "L", "from_the_edge_when_undoped_eV": 0.421, "change_eV": -0.001}], "free_holes": {"with_the_dopant": {"fermi_level_below_the_valence_edge_eV": 0.188, "fermi_level_below_the_conduction_edge_eV": 0.927, "optical_mass_in_electron_masses": 0.295, "unscreened_plasma_energy_eV": 1.31}, "undoped_in_a_uniform_background": {"gap_change_eV": 0.008, "fermi_level_below_the_valence_edge_eV": 0.19, "optical_mass_in_electron_masses": 0.292, "unscreened_plasma_energy_eV": 1.32}, "undoped_with_rigid_bands": {"fermi_level_below_the_valence_edge_eV": 0.19, "optical_mass_in_electron_masses": 0.292, "unscreened_plasma_energy_eV": 1.32, "states_at_the_fermi_level_per_eV_cm3": 3e+21}, "rigid_bands'_change_with_spin_orbit_coupling": {"fermi_level's_depth_eV": 0.053, "optical_mass_percent": 15}}, "band_at_the_fermi_surface": {"slope_over_the_undoped_band's": 0.99, "at_each_pair_of_k_points": [0.99, 0.99, 0.99, 0.99], "with_only_the_seven_nearest_put_down_to_the_array": 0.99, "with_the_array's_own_slowing": 0.96, "weight_kept_percent": 95, "on_the_dopant_percent": 2.7, "mostly_in_its_shell": "p", "on_the_replaced_atom_when_undoped_percent": 0.9}, "scattering_potential_for_holes_eV_ang3": 48.0}, "TASK, a meta-GGA made for band gaps": {"k_mesh": "5×5×5, through Γ", "spin": "It was run without spin.", "outcome": "Each dopant gives 1 free hole to the host's valence band, or 3.7×10²⁰ cm⁻³.", "undoped_gap_eV": 1.106, "gap_change_eV": -0.04, "conduction_edge": {"shift_eV": 0.03, "weight_kept_percent": 99, "on_the_dopant_percent": 0.5}, "valence_edge": {"shift_eV": 0.07, "weight_kept_percent": 97, "on_the_dopant_percent": 2.4}, "next_valleys": [{"band": "conduction", "at": "L", "from_the_edge_when_undoped_eV": 0.541, "change_eV": -0.002}], "free_holes": {"with_the_dopant": {"fermi_level_below_the_valence_edge_eV": 0.21, "fermi_level_below_the_conduction_edge_eV": 1.275, "optical_mass_in_electron_masses": 0.271, "unscreened_plasma_energy_eV": 1.37}, "undoped_in_a_uniform_background": {"gap_change_eV": 0.009, "fermi_level_below_the_valence_edge_eV": 0.213, "optical_mass_in_electron_masses": 0.267, "unscreened_plasma_energy_eV": 1.37}, "undoped_with_rigid_bands": {"fermi_level_below_the_valence_edge_eV": 0.213, "optical_mass_in_electron_masses": 0.267, "unscreened_plasma_energy_eV": 1.38, "states_at_the_fermi_level_per_eV_cm3": 2.7e+21}}, "band_at_the_fermi_surface": {"slope_over_the_undoped_band's": 0.99, "at_each_pair_of_k_points": [0.99, 0.99, 0.99, 0.99], "with_only_the_seven_nearest_put_down_to_the_array": 0.99, "with_the_array's_own_slowing": 0.96, "weight_kept_percent": 95, "on_the_dopant_percent": 2.7, "mostly_in_its_shell": "p", "on_the_replaced_atom_when_undoped_percent": 1.0}, "scattering_potential_for_holes_eV_ang3": 48.0}, "LAK, a meta-GGA made for gaps and bonding": {"k_mesh": "5×5×5, through Γ", "spin": "It was run without spin.", "outcome": "Each dopant gives 1 free hole to the host's valence band, or 3.7×10²⁰ cm⁻³.", "undoped_gap_eV": 1.111, "gap_change_eV": -0.039, "conduction_edge": {"shift_eV": 0.029, "weight_kept_percent": 99, "on_the_dopant_percent": 0.4}, "valence_edge": {"shift_eV": 0.068, "weight_kept_percent": 96, "on_the_dopant_percent": 2.5}, "next_valleys": [{"band": "conduction", "at": "L", "from_the_edge_when_undoped_eV": 0.451, "change_eV": -0.002}], "free_holes": {"with_the_dopant": {"fermi_level_below_the_valence_edge_eV": 0.184, "fermi_level_below_the_conduction_edge_eV": 1.256, "optical_mass_in_electron_masses": 0.312, "unscreened_plasma_energy_eV": 1.27}, "undoped_in_a_uniform_background": {"gap_change_eV": 0.007, "fermi_level_below_the_valence_edge_eV": 0.187, "optical_mass_in_electron_masses": 0.307, "unscreened_plasma_energy_eV": 1.28}, "undoped_with_rigid_bands": {"fermi_level_below_the_valence_edge_eV": 0.187, "optical_mass_in_electron_masses": 0.307, "unscreened_plasma_energy_eV": 1.28, "states_at_the_fermi_level_per_eV_cm3": 3.1e+21}}, "band_at_the_fermi_surface": {"slope_over_the_undoped_band's": 0.98, "at_each_pair_of_k_points": [0.98, 0.98, 0.98, 0.98], "with_only_the_seven_nearest_put_down_to_the_array": 0.98, "with_the_array's_own_slowing": 0.95, "weight_kept_percent": 94, "on_the_dopant_percent": 2.9, "mostly_in_its_shell": "p", "on_the_replaced_atom_when_undoped_percent": 0.9}, "scattering_potential_for_holes_eV_ang3": 49.0}, "no_result": {"HSE06": "It wasn't run in this cell."}, "agreement": "The methods agree on the number of free carriers. At the undoped lattice the gap narrows in r²SCAN, TASK and LAK. Against the rigid bands', the optical mass changes by no more than 8% in r²SCAN, TASK and LAK."}, "run_times": ["PBEsol relaxation of a doped cell in VASP, 6 runs (64 atoms): 216 to 365 s each on 8 vCPUs (AMD EPYC, Intel Xeon).", "r²SCAN relaxation of a doped cell in VASP (64 atoms): 905 s on 16 vCPUs (AMD EPYC).", "r²SCAN relaxation of a doped cell in VASP, 2 runs (64 to 128 atoms): 1,056 to 1,263 s each on 32 vCPUs (AMD EPYC, Intel Xeon).", "r²SCAN bands of the doped cell in VASP (128 atoms): 1,468 s on 32 vCPUs (AMD EPYC).", "r²SCAN stress of the doped cell in VASP (128 atoms): 2,807 s on 32 vCPUs (AMD EPYC).", "r²SCAN stress of the undoped cell in VASP (128 atoms): 2,558 s on 32 vCPUs (AMD EPYC).", "r²SCAN bands of the undoped cell in VASP (128 atoms): 2,368 s on 32 vCPUs (AMD EPYC).", "r²SCAN bands of the undoped cell with carriers in a uniform background in VASP (128 atoms): 2,792 s on 32 vCPUs (AMD EPYC).", "TASK bands of the doped cell in VASP (128 atoms): 2,066 s on 32 vCPUs (AMD EPYC).", "TASK bands of the undoped cell in VASP (128 atoms): 2,056 s on 32 vCPUs (Intel Xeon).", "TASK bands of the undoped cell with carriers in a uniform background in VASP (128 atoms): 2,160 s on 32 vCPUs (AMD EPYC).", "LAK bands of the doped cell in VASP (128 atoms): 1,713 s on 32 vCPUs (AMD EPYC).", "LAK bands of the undoped cell in VASP (128 atoms): 2,402 s on 32 vCPUs (AMD EPYC).", "LAK bands of the undoped cell with carriers in a uniform background in VASP (128 atoms): 2,980 s on 32 vCPUs (AMD EPYC)."]}